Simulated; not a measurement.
{"formula": "ZnF2", "space_group": "Pbcn", "property": "electric field gradients and quadrupole couplings", "method": {"name": "r²SCAN", "program": "dft", "known_error": "In our tests on 74 crystals, 83 quadrupole couplings of various elements lay typically 10% from the measured ones, and within 25% four times in five, though small ones can be far off."}, "notes": ["The gradients are for atoms at rest. Vzz is the tensor's principal value of largest size. A coupling is the size of eQVzz/h, for the isotope's tabulated quadrupole moment Q (Stone, IAEA, INDC(NDS)-0833, 2021).", "The remaining notes are on the crystal's structure and ground state.", "The gap of a halide in r²SCAN is typically 25 to 35% too narrow, by our tests."], "structure": {"cell": {"a": 4.675, "b": 5.659, "c": 5.138}, "sites": [["Zn", "4c", 0, 0.162, 0.25], ["F", "8d", 0.2315, 0.1121, 0.5804]], "relaxed_in": "r²SCAN", "starting_structure": "a calculated one from the Materials Project"}, "values": {"sites": {"Zn": {"Vzz_1e21_V_per_m2": -0.93, "asymmetry": 0.32, "Vzz_axis": "at 44° to its shortest bond (to F)", "isotope": "67Zn", "quadrupole_coupling_size_MHz": 2.73, "highest_NQR_line_MHz": 0.804}, "F": {"Vzz_1e21_V_per_m2": -8.19, "asymmetry": 0.6}}}, "ground_state": {"method": "r²SCAN", "program": "dft", "energy_above_hull_meV_per_atom": 0, "magnetic_order": "none"}, "run_times": {"this_property": ["r²SCAN single point with electric field gradients (12 atoms, 300 k-points): 7 s on 4 vCPUs (AMD EPYC)."]}}